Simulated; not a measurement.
{"material": "amorphous Sc₀.₇B₀.₃O₀.₉₁N₀.₃₉ on GaN", "family": "amorphous insulators on GaN and silicon carbide", "design": {"channel": "GaN", "host": "Sc", "guest": "B", "share": 0.3, "nitrogen": 0.3}, "what": "one cell of amorphous Sc₀.₇B₀.₃O₀.₉₁N₀.₃₉", "formula": "Sc35B15N20O45", "method": "Quenched from the melt with the learned potential PET-MAD, which also gave the vibrations, and relaxed with its cell in r²SCAN (our DFT code). The gap with vibrations is from one snapshot, so its difference from the gap at rest is noisy. A gap is at Γ. It passes over one filled level for every 20 anions, and up to as many empty ones that are spread over fewer than ten atoms. The optical permittivity is from r²SCAN in VASP.", "check_against_measurements": {"summary": "Barriers for holes were compared with 18 photoemission values from three groups, mostly of simple oxides on GaN. A change of insulator within one group's values was 0.63 eV off, against 1.03 eV for predicting no change, but among the metal oxides alone it was hardly better than predicting no change. Barriers for electrons failed the same check (1.6 eV off, no better than no change), and oxynitrides, the interface's own dipole and the other properties are unchecked.", "properties": {"barrier for holes": {"bar": "missed, with an error in a change of 0.63 eV, where 0.5 was allowed and predicting no change gives 1.03", "least_change_taken_as_resolved": "0.65 eV"}}, "failed": {"barrier for electrons": "an error in a change of 1.63 eV, against a bar of 0.50 and 1.60 for predicting no change"}}, "known_limit": "Against 12 measured cases on GaN and SiC, ten of this method's conduction edges were within about 0.8 eV, as often high as low. MgO's was about 3 eV too low, and that of an oxide of Al and Ti 1.5 eV too high. So a change in the barrier for electrons between insulators was no better than predicting none.", "caveats": ["By our own rule, a cell is partly crystallised if its cations' strongest Bragg peak is over half a perfect crystal's. Glassy ones have 0.15 to 0.4 of it, and some lie between.", "The hybrid's gaps of these glasses can miss those of real films by about 2 eV either way. Silica's is 9.9 eV against a measured 8.9 (Afanas'ev and Stesmans, 2000), and MgO's barriers on GaN are 2.3 eV for holes and 0.1 for electrons, against a measured 1.2 and 2.8 (Supardan and colleagues, 2019)."], "quench_ps": 14.1, "partly_crystallised": false, "density_g_cm3": 2.916, "optical_permittivity_zz": 3.876, "gap_ev": {"r2scan": 3.254, "hse06": 4.303, "dielectric_dependent_pbe0": 5.137, "dielectric_dependent_pbe0_with_vibrations": 4.991}, "cations": {"B": {"anions_around": 2.667, "median_bond_angstrom": 1.401}, "Sc": {"anions_around": 5.629, "median_bond_angstrom": 2.133}}, "largest_force_left_ev_angstrom": 0.034, "structure_from_learned_potential": {"lattice_angstrom": [[11.641, 0.0, 0.0], [0.0, 11.641, 0.0], [0.0, 0.0, 11.641]], "sites_fractional": [["Sc", 0.7479, 0.554, 0.1453], ["B", 0.9678, 0.8987, 0.1047], ["B", 0.1249, 0.4486, 0.9686], ["B", 0.0136, 0.5143, 0.6761], ["Sc", 0.4644, 0.7253, 0.6618], ["O", 0.4854, 0.4551, 0.3812], ["O", 0.3268, 0.0263, 0.8405], ["N", 0.5364, 0.9959, 0.3888], ["Sc", 0.9498, 0.1144, 0.001], ["Sc", 0.1282, 0.8448, 0.9395], ["O", 0.1653, 0.8396, 0.7467], ["N", 0.0205, 0.5267, 0.4414], ["B", 0.3085, 0.1081, 0.1532], ["O", 0.038, 0.8884, 0.5489], ["O", 0.9901, 0.165, 0.1564], ["O", 0.2303, 0.2851, 0.777], ["O", 0.5913, 0.6708, 0.7952], ["O", 0.3396, 0.6009, 0.1108], ["O", 0.3949, 0.3852, 0.1594], ["B", 0.8387, 0.8261, 0.8442], ["O", 0.8615, 0.2953, 0.0262], ["Sc", 0.5018, 0.4379, 0.5519], ["B", 0.8913, 0.1299, 0.7964], ["B", 0.6635, 0.5985, 0.5762], ["Sc", 0.8854, 0.3684, 0.8657], ["Sc", 0.3428, 0.442, 0.7811], ["Sc", 0.1952, 0.1405, 0.8729], ["N", 0.0631, 0.8358, 0.1245], ["O", 0.3362, 0.4088, 0.6023], ["B", 0.288, 0.6862, 0.487], ["O", 0.0774, 0.0183, 0.9101], ["Sc", 0.0074, 0.6929, 0.5065], ["Sc", 0.9714, 0.3527, 0.1557], ["O", 0.3532, 0.1994, 0.4554], ["O", 0.9934, 0.6318, 0.6839], ["N", 0.1938, 0.0598, 0.6811], ["N", 0.5579, 0.6257, 0.5369], ["Sc", 0.1657, 0.6693, 0.7286], ["N", 0.7597, 0.5567, 0.6135], ["Sc", 0.5609, 0.0781, 0.2381], ["O", 0.2382, 0.3854, 0.3443], ["Sc", 0.2375, 0.4695, 0.1845], ["N", 0.951, 0.822, 0.8398], ["Sc", 0.4936, 0.505, 0.0952], ["Sc", 0.0539, 0.9199, 0.3779], ["N", 0.1186, 0.3982, 0.0792], ["O", 0.5152, 0.4185, 0.7401], ["O", 0.2744, 0.1066, 0.0399], ["N", 0.8944, 0.5011, 0.2522], ["Sc", 0.9477, 0.6389, 0.9037], ["Sc", 0.9928, 0.6781, 0.2027], ["O", 0.1251, 0.6751, 0.9038], ["O", 0.366, 0.9301, 0.6686], ["O", 0.0232, 0.2815, 0.3114], ["O", 0.8152, 0.0955, 0.8864], ["O", 0.2214, 0.925, 0.4014], ["Sc", 0.0677, 0.3073, 0.6913], ["Sc", 0.5307, 0.1422, 0.4902], ["O", 0.717, 0.3352, 0.8305], ["O", 0.4018, 0.7651, 0.2728], ["N", 0.6391, 0.1158, 0.0724], ["O", 0.5752, 0.8486, 0.7163], ["O", 0.2743, 0.18, 0.2358], ["N", 0.7262, 0.8247, 0.8638], ["N", 0.1805, 0.694, 0.5447], ["Sc", 0.6856, 0.2812, 0.0001], ["Sc", 0.4118, 0.3156, 0.3133], ["O", 0.0474, 0.0863, 0.3406], ["B", 0.6339, 0.7797, 0.7941], ["Sc", 0.0342, 0.959, 0.7175], ["Sc", 0.3135, 0.6386, 0.9424], ["N", 0.5435, 0.9869, 0.9304], ["O", 0.4482, 0.1585, 0.6727], ["O", 0.3181, 0.5944, 0.4232], ["Sc", 0.1843, 0.2212, 0.3816], ["O", 0.021, 0.4733, 0.9096], ["O", 0.337, 0.6328, 0.7522], ["B", 0.8271, 0.5114, 0.7022], ["Sc", 0.3808, 0.961, 0.0005], ["Sc", 0.5145, 0.0121, 0.7507], ["Sc", 0.1954, 0.4715, 0.4918], ["O", 0.5926, 0.299, 0.5552], ["N", 0.9801, 0.2124, 0.8242], ["O", 0.1486, 0.6233, 0.2168], ["Sc", 0.596, 0.258, 0.7231], ["O", 0.5957, 0.5997, 0.215], ["N", 0.9254, 0.4305, 0.6865], ["N", 0.8759, 0.9607, 0.0786], ["O", 0.8109, 0.5427, 0.8197], ["O", 0.1435, 0.284, 0.5404], ["O", 0.2287, 0.4779, 0.915], ["N", 0.2941, 0.8114, 0.0045], ["Sc", 0.7254, 0.972, 0.9833], ["B", 0.7666, 0.0692, 0.6634], ["B", 0.9521, 0.5051, 0.3527], ["Sc", 0.6202, 0.5034, 0.8585], ["N", 0.6556, 0.086, 0.6537], ["O", 0.8789, 0.6459, 0.0622], ["O", 0.454, 0.5287, 0.9255], ["O", 0.3923, 0.0199, 0.1791], ["N", 0.8808, 0.0681, 0.6876], ["N", 0.657, 0.4547, 0.0329], ["O", 0.369, 0.7746, 0.5088], ["B", 0.568, 0.1034, 0.9697], ["B", 0.0121, 0.172, 0.2697], ["O", 0.9719, 0.7687, 0.3523], ["O", 0.5504, 0.218, 0.3223], ["B", 0.2917, 0.0024, 0.729], ["Sc", 0.3952, 0.9103, 0.3591], ["Sc", 0.2643, 0.7456, 0.1705], ["Sc", 0.4904, 0.625, 0.3548], ["Sc", 0.221, 0.8772, 0.5716], ["Sc", 0.2986, 0.2215, 0.6186], ["O", 0.1286, 0.4818, 0.673], ["O", 0.5508, 0.1977, 0.8979]]}, "structure_after_r2scan": {"lattice_angstrom": [[11.621, -0.117, 0.008], [-0.117, 11.904, 0.108], [0.008, 0.108, 11.262]], "sites_fractional": [["Sc", 0.7547, 0.5498, 0.1464], ["B", 0.9487, 0.8956, 0.1105], ["B", 0.1176, 0.4523, 0.9799], ["B", 0.0222, 0.5092, 0.6842], ["Sc", 0.4729, 0.696, 0.6671], ["O", 0.4839, 0.4538, 0.3715], ["O", 0.3192, 0.0158, 0.8221], ["N", 0.5394, 0.0048, 0.3997], ["Sc", 0.9488, 0.1034, 0.0047], ["Sc", 0.1228, 0.8461, 0.9512], ["O", 0.1655, 0.8416, 0.7388], ["N", 0.0266, 0.5215, 0.445], ["B", 0.3059, 0.1133, 0.1459], ["O", 0.0393, 0.8827, 0.5353], ["O", 0.9737, 0.1535, 0.1673], ["O", 0.2325, 0.2911, 0.7853], ["O", 0.6056, 0.669, 0.7923], ["O", 0.3612, 0.6124, 0.1313], ["O", 0.3898, 0.387, 0.1451], ["B", 0.8328, 0.8278, 0.8389], ["O", 0.8577, 0.298, 0.0349], ["Sc", 0.508, 0.4354, 0.5471], ["B", 0.8937, 0.1344, 0.7952], ["B", 0.6822, 0.598, 0.5635], ["Sc", 0.8873, 0.3671, 0.8709], ["Sc", 0.3434, 0.4457, 0.7941], ["Sc", 0.1852, 0.1363, 0.8628], ["N", 0.0468, 0.8435, 0.1404], ["O", 0.3414, 0.4156, 0.6053], ["B", 0.2885, 0.6802, 0.4917], ["O", 0.0686, 0.0107, 0.908], ["Sc", 0.9981, 0.6815, 0.5089], ["Sc", 0.963, 0.3401, 0.1715], ["O", 0.3562, 0.2113, 0.455], ["O", 0.0008, 0.624, 0.697], ["N", 0.1759, 0.0778, 0.6792], ["N", 0.5714, 0.6148, 0.5321], ["Sc", 0.1693, 0.6719, 0.7346], ["N", 0.7864, 0.5712, 0.5957], ["Sc", 0.5556, 0.0775, 0.2367], ["O", 0.2377, 0.3872, 0.3384], ["Sc", 0.2392, 0.4741, 0.1783], ["N", 0.945, 0.8181, 0.8317], ["Sc", 0.4987, 0.5067, 0.0985], ["Sc", 0.0592, 0.8997, 0.3439], ["N", 0.1047, 0.399, 0.0919], ["O", 0.5177, 0.4201, 0.7429], ["O", 0.2609, 0.1058, 0.0325], ["N", 0.8938, 0.4911, 0.2562], ["Sc", 0.9476, 0.6391, 0.8948], ["Sc", 0.9965, 0.6678, 0.2004], ["O", 0.124, 0.6815, 0.912], ["O", 0.3474, 0.9649, 0.6218], ["O", 0.0184, 0.2609, 0.3278], ["O", 0.8146, 0.1026, 0.8866], ["O", 0.227, 0.8772, 0.3665], ["Sc", 0.0691, 0.3086, 0.6914], ["Sc", 0.5313, 0.1533, 0.489], ["O", 0.72, 0.3345, 0.8334], ["O", 0.4341, 0.7757, 0.2875], ["N", 0.6386, 0.114, 0.0715], ["O", 0.545, 0.8404, 0.7251], ["O", 0.2756, 0.1852, 0.23], ["N", 0.7191, 0.8391, 0.8522], ["N", 0.1779, 0.6863, 0.5443], ["Sc", 0.6835, 0.282, 0.0082], ["Sc", 0.4109, 0.3153, 0.3026], ["O", 0.065, 0.0709, 0.3405], ["B", 0.627, 0.7828, 0.7926], ["Sc", 0.0279, 0.9565, 0.7083], ["Sc", 0.3137, 0.6445, 0.9591], ["N", 0.5345, 0.0024, 0.9205], ["O", 0.4491, 0.1672, 0.6757], ["O", 0.3206, 0.599, 0.4173], ["Sc", 0.1857, 0.2237, 0.3807], ["O", 0.0218, 0.4774, 0.9095], ["O", 0.3362, 0.6288, 0.7606], ["B", 0.8371, 0.5129, 0.6935], ["Sc", 0.3723, 0.969, 0.993], ["Sc", 0.5002, 0.0092, 0.7365], ["Sc", 0.1996, 0.4716, 0.4908], ["O", 0.6008, 0.3031, 0.5553], ["N", 0.9851, 0.2124, 0.8286], ["O", 0.1572, 0.6303, 0.2063], ["Sc", 0.5963, 0.2587, 0.7296], ["O", 0.6085, 0.6029, 0.2138], ["N", 0.93, 0.429, 0.6842], ["N", 0.8602, 0.9552, 0.0751], ["O", 0.8109, 0.5383, 0.813], ["O", 0.1504, 0.2946, 0.5395], ["O", 0.2289, 0.4874, 0.9413], ["N", 0.2901, 0.816, 0.0194], ["Sc", 0.715, 0.9813, 0.9738], ["B", 0.7653, 0.0725, 0.6637], ["B", 0.9538, 0.4974, 0.3581], ["Sc", 0.6261, 0.5019, 0.8584], ["N", 0.6533, 0.0868, 0.6576], ["O", 0.8812, 0.6435, 0.0593], ["O", 0.4553, 0.5354, 0.9277], ["O", 0.394, 0.0344, 0.1669], ["N", 0.8814, 0.0736, 0.6841], ["N", 0.6592, 0.4531, 0.035], ["O", 0.3713, 0.7632, 0.5292], ["B", 0.5617, 0.1122, 0.9694], ["B", 0.0123, 0.1552, 0.2801], ["O", 0.9655, 0.7509, 0.3517], ["O", 0.5492, 0.2201, 0.3131], ["B", 0.2769, 0.0162, 0.7049], ["Sc", 0.4111, 0.8974, 0.3983], ["Sc", 0.2826, 0.7531, 0.198], ["Sc", 0.4988, 0.6233, 0.348], ["Sc", 0.2097, 0.8626, 0.5611], ["Sc", 0.3031, 0.2367, 0.6224], ["O", 0.1366, 0.4802, 0.6812], ["O", 0.5427, 0.2131, 0.9089]]}, "run_times": ["r²SCAN and HSE06 on the channel's crystal in our DFT code (4 atoms): 11 s on 16 vCPUs (Intel Xeon).", "melt, quench and vibrations of the glass with PET-MAD, 6 runs (115 atoms): 2,608 to 4,365 s each on 4 vCPUs (AMD EPYC).", "r²SCAN relaxation of the glass in our DFT code, 6 runs (115 atoms): 144 to 782 s each on 16 vCPUs (AMD EPYC, Intel Xeon).", "levels of the glass in our DFT code, once with HSE06 and twice with dielectric-dependent PBE0, 6 runs (115 atoms): 249 to 501 s each on 16 vCPUs (AMD EPYC, Intel Xeon).", "melt and quench of the insulator on the channel with PET-MAD, 10 runs (298 atoms): 774 to 1,953 s each on 16 vCPUs (AMD EPYC, Intel Xeon).", "r²SCAN relaxation of the stack in our DFT code, 10 runs (388 atoms): 407 to 899 s each on 16 vCPUs (AMD EPYC, Intel Xeon)."]}